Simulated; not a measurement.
{"formula": "Sr8AsP3Br4", "space_group": "R-3m", "property": "band gap", "method": {"name": "HSE06, without phonons or spin–orbit coupling, but for the values that name the coupling", "program": "dft", "known_error": "In our tests on 150 semiconductors to which it gave 1 to 4 eV, HSE06 missed the measured gap by 0.3 eV on average, and was up to about 1 eV too narrow in ionic ones."}, "notes": ["Whether the gap is direct is left open, since the calculated cell is nearly 4 copies of a smaller one, whose bands it folds together."], "structure": {"cell": {"a": 8.934, "c": 21.962}, "sites": [["Sr", "6c", 0, 0, 0.2632], ["Sr", "18h", 0.165, 0.835, 0.5961], ["As", "3a", 0, 0, 0], ["P", "9e", 0.5, 0, 0], ["Br", "3b", 0, 0, 0.5], ["Br", "9d", 0.5, 0, 0.5]], "relaxed_in": "r²SCAN+rVV10", "starting_structure": "a calculated one from the Alexandria database"}, "values": {"band_gap_eV": 2.15, "gap_type": null, "least_direct_gap_eV": null, "band_gap_with_spin_orbit_eV": 2.1}, "ground_state": {"method": "r²SCAN+rVV10", "program": "dft", "energy_above_hull_meV_per_atom": 1, "band_gap_eV": 1.71, "magnetic_order": "none"}, "notes_on_the_results": {"notes": ["The gap with spin–orbit coupling is HSE06's, less the 0.05 eV that the coupling takes from the gap in r²SCAN on this structure."]}, "run_times": {"this_property": ["HSE06 single point with band energies (16 atoms, 3×3×3 k-mesh, bands at 3 k-points): 65 s on 16 vCPUs (Intel Xeon).", "r²SCAN single point, 2 runs (16 atoms): 14 s (3×3×3 k-mesh) and 44 s (108 k-points) on 4 vCPUs (Intel Xeon).", "r²SCAN single point with band energies (16 atoms, 3×3×3 k-mesh, bands at 35 k-points): 12 s on 16 vCPUs (Intel Xeon).", "r²SCAN single point with band energies (16 atoms, 3×3×3 k-mesh, bands at 3 k-points): 12 s on 4 vCPUs (Intel Xeon).", "r²SCAN+SOC single point with band energies (16 atoms, 3×3×3 k-mesh, with a search for the band edges over many further k-points): 22 s on 16 vCPUs (Intel Xeon).", "Together these used 31 vCPU-minutes.", "Of these, the runs added for a study of the band edges with spin–orbit coupling (methods run: r²SCAN, r²SCAN+SOC) used 14 vCPU-minutes.", "A calculation may also rest on runs that weren't added for it."]}}